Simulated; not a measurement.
{"formula": "Sr2P2S6", "space_group": "P2_1/c", "property": "point defect", "of": {"defect": "interstitial H"}, "method": {"name": "DD-RSH-CAM supercell at one k-point, with the atoms held where r²SCAN left them after a search in PBEsol, and corrected for its size", "program": "VASP 6.6.1, with our DFT code for the band gap and the permittivities, and pydefect 0.10.1 for the correction", "known_error": "This sort of defect wasn't checked systematically, but donors' levels deeper than 0.1 eV were 0.4 eV from measured ones on average, and anion vacancies' 0.2 eV."}, "notes": ["Charges from +1 to −1 were calculated, in a supercell of 60 atoms whose images lie 10.2 Å apart. There, at one mean-value k-point, away from Γ, VASP relaxed 13 defect structures with PBEsol, and then, with r²SCAN, the best at each charge that the defect held. A relaxation stops, often at its first step in the second functional, once it is predicted to gain under 4 meV more in the first or 8 meV in the second, and that gain is counted. One that runs out of steps may have up to 50 meV left. The size correction (after Kumagai and Oba) uses a static permittivity of 7.9 to 8.9 by axis.", "Only its likeliest places were calculated, so a lower one may have been missed. Only the nearest neighbours are listed, so longer bonds may be left out.", "The remaining notes are on the crystal's structure and ground state.", "The gap in r²SCAN is typically 20 to 30% too narrow, by our tests."], "structure": {"cell": {"a": 6.717, "b": 7.632, "c": 11.436, "beta": 124.27}, "sites": [["Sr", "4e", 0.2092, 0.1132, 0.2493], ["P", "4e", 0.1285, 0.6071, 0.0655], ["S", "4e", 0.0894, 0.2025, 0.9415], ["S", "4e", 0.2794, 0.688, 0.9633], ["S", "4e", 0.3602, 0.5037, 0.2589]], "relaxed_in": "r²SCAN", "starting_structure": "a calculated one from the Materials Project"}, "values": {"host_band_gap_eV": 5.09, "stable_charges": [1, -1], "transition_levels": [{"charges": "+1/-1", "above_valence_band_eV": 2.82, "below_conduction_band_eV": 2.27}]}, "ground_state": {"method": "r²SCAN", "program": "our DFT code", "energy_above_hull_meV_per_atom": 0, "magnetic_order": "none"}, "notes_on_the_results": {"notes": ["VASP then ran DD-RSH-CAM on three of the defect's structures and on the perfect cell, with the atoms held. Those are the states that were stable in r²SCAN or might become so, and the hybrid hasn't tested any other charge. The valence-band top is the perfect cell's highest level, moved by r²SCAN's step from its k-point to the true top, and the gap of 5.1 eV is DD-RSH-CAM's by our DFT code. DD-RSH-CAM's share of exact exchange falls from 100% at short range to 22% at long range, which is the inverse of the crystal's electronic permittivity, and is half way between at 0.4 Å.", "As the Fermi level rises through the gap, the defect's charge goes from +1 to −1. (+1/−1) lies 2.82 eV above the valence-band top and 2.27 eV below the conduction-band bottom. It takes more than one electron at once (negative U), and there the charge 0 lies 0.39 eV higher.", "Counting from the valence-band top, the study from r²SCAN's energies, in HSE06's gap of 4.3 eV, has (+1/−1) at 2.34 eV. That puts (+1/−1) 1.93 eV below HSE06's conduction-band bottom.", "At a charge of +1, it has 1 S at 1.35 Å. At a charge of −1, it has 1 S at 1.34 Å, and 2 S atoms have moved 0.6 to 0.7 Å off their sites."]}, "run_times": {"this_property": ["Our DFT code, r²SCAN DFPT permittivity and Born charges with their ground state (20 atoms, 24 k-points, further k-points of its own for the field's response): 15 s on 16 vCPUs (AMD EPYC).", "Our DFT code, RPA@r²SCAN dielectric matrix at one q-point with its ground state (20 atoms, 2 k-points, 2,021 empty bands, 150 eV screening cutoff): 84 s on 16 vCPUs (AMD EPYC).", "Our DFT code, DD-RSH-CAM single point (20 atoms, 12 k-points): 76 s on 16 vCPUs (AMD EPYC).", "Our DFT code, DD-RSH-CAM's screened stand-in single point with band energies (20 atoms, 12 k-points, bands at 1 k-point): 1.9 min on 16 vCPUs (AMD EPYC).", "Our DFT code, r²SCAN single point (20 atoms, 24 k-points): 18 s on 4 vCPUs (Intel Xeon Platinum 8259CL).", "Our DFT code, HSE06 single point with band energies (20 atoms, 12 k-points, bands at 1 k-point): 78 s on 16 vCPUs (AMD EPYC).", "Our DFT code, r²SCAN single point with band energies (20 atoms, 36 k-points, bands at 4 k-points): 17 s on 4 vCPUs (AMD EPYC).", "Our DFT code, r²SCAN DFPT Γ-point phonons, permittivity and Born charges with their ground state (20 atoms, 24 k-points, further k-points of its own for the field's response): 48 s on 16 vCPUs (AMD EPYC).", "pydefect, finite-size charge corrections, 15 runs: 2 to 3 s each on 4 vCPUs (AMD EPYC), summing to 38 s.", "Its runs, timed or not, include those on the perfect crystal, and the semilocal search for the defect's structures."]}}